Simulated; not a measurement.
{"formula": "Pt12CuSn3", "space_group": "P4/mmm", "property": "optical response and colour of a metal", "method": {"name": "r²SCAN", "program": "dft", "known_error": "In our tests on 21 metals, its reflectance near 633 nm missed the measured one by 4 percentage points in the median, but by 19 to 28 in copper, TiN and AuAl₂, and in an earlier test by 38 in VN."}, "notes": ["The spectrum is that of independent particles, without local fields or spin–orbit coupling. The free electrons' damping isn't calculated, but taken as 0.1 eV. The transitions between bands are smeared by 0.1 eV, and their lifetimes, which would smooth peaks and dips, are left out.", "A reflectance is a flat surface's at normal incidence, and the colour is that of its mirror reflection in daylight. They and ε are means over polarisations. The film is free-standing and has that mean ε, and the sunlight is AM1.5G. The sphere is far smaller than the wavelength, and a value for a range is a mean over photon energy.", "The lowest plasmon is taken as the first energy at which ε₁ rises through zero with an ε₂ under 2, or under 5 if that zero is sharp. The strongest peak of energy loss can lie far higher. Over 8 eV ε₁ often grazes zero, so the plasmon can be many eV wide, and another zero could have counted. Its energy hasn't been tested against measurement."], "values": {"unscreened_plasma_energy_of_free_electrons_eV": 3.0, "least_unscreened_plasma_energy_over_polarisations_eV": 1.75, "polarisation_of_plasmon_and_onset": "across c", "lowest_plasmon_eV": 22.65, "interband_onset_eV": null, "reflectance_percent": {"450 nm": 60, "550 nm": 62, "633 nm": 62, "650 nm": 62}, "permittivity_at_633_nm": {"ε1": -0.45, "ε2": 35}, "interband_ε2": {"0.5 eV": 50, "0.75 eV": 29, "1 eV": 32, "1.25 eV": 39, "1.5 eV": 47, "2 eV": 33, "3 eV": 17, "5 eV": 6.7}, "plasmonic_quality_−ε1/ε2_at_633_nm": 0.01, "colour_CIELAB": {"L*": 83, "a*": -1, "b*": 1, "C*": 1}, "sunlight_absorbed_by_an_opaque_piece_percent": 39, "daylight_through_a_10_nm_film_percent": 14, "width_of_hyperbolic_range_eV": 0.0, "absorption_of_a_small_sphere_in_water_um2_per_um3": {"400 to 700 nm": 11, "700 to 1350 nm": 2.8}, "mean_interband_ε2_from_800_to_2500_nm": 37}, "structure": {"cell": {"a": 3.984, "c": 15.965}, "sites": [["Pt", "1a", 0, 0, 0], ["Pt", "1b", 0, 0, 0.5], ["Pt", "2g", 0, 0, 0.247], ["Pt", "4i", 0, 0.5, 0.1169], ["Pt", "4i", 0, 0.5, 0.3726], ["Cu", "1c", 0.5, 0.5, 0], ["Sn", "1d", 0.5, 0.5, 0.5], ["Sn", "2h", 0.5, 0.5, 0.2403]], "relaxed_in": "r²SCAN", "starting_structure": "a calculated one from the Alexandria database"}, "ground_state": {"method": "r²SCAN", "program": "dft", "energy_above_hull_meV_per_atom": 17, "magnetic_order": "none"}, "notes_on_the_results": {"notes": ["The free electrons' plasma energy is 3.00 eV (3.5 across c and 1.8 along c). The plasmon is given for light polarised across c, where the crystal conducts best. That polarisation's ε₁ first rises through zero at 0.69 eV, but with an ε₂ of 32 that is too damped to count as a plasmon. The lowest zero that is sharp, or has little loss, is the plasmon at 22.65 eV.", "Up to 8 eV, the mean ε₂ of the transitions between bands has a local peak of 47 at 1.5 eV. For light polarised across c, the ε₂ of the transitions between bands is already over 1 at 0.3 eV, the lowest energy that is looked at, so no onset is given. A clear window, in which it stays under 1 just above the plasmon, is looked for only where the plasmon lies under 5 eV.", "At 633 nm, depending on the polarisation, it reflects 62% across c and 64% along c, a contrast of 2 points.", "The absorption of a small sphere of it in water has no strong, clear peak between 0.5 and 5 eV, but rises to 68 μm² per μm³ by 5 eV. The sphere's plasmon needs ε₁ near −3.5 and a small ε₂.", "From 7.13 eV to 7.52 eV, ε₁ is negative for one polarisation and positive for another, and that is the widest of several such stretches. But to count as hyperbolic it has to be larger in size than ε₂ in both, and no such range is 0.05 eV wide. Within that stretch it comes nearest at 7.24 eV, where ε is 0.17 + 6.5i across c and −0.14 + 6.6i along c."]}, "run_times": {"this_property": ["r²SCAN single point with independent-particle optics (16 atoms, 256 k-points, 128-point k-mesh for the optics, 277 bands, k·p interpolation between the k-points): 4.8 min on 4 vCPUs (Intel Xeon)."]}}